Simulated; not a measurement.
{"formula": "La2Ni4CuSi3", "space_group": "P-4m2", "property": "relaxed structure and formation energy", "method": {"name": "r²SCAN", "program": "dft", "known_error": "On alloys and other crystals with few anions or none in our tests, it missed measured formation enthalpies by 0.05 eV per atom and volumes by 1.5% on average. Its competing phases and elements may have used any of our builds. Put on one zero, their energies agreed within 0.13 meV per atom in nine of ten, but about one magnetic run in fifty ended in another state."}, "notes": ["A learned potential took the relaxation's first steps, and DFT finished it. No distortion of lower symmetry was looked for, except any that an order of spins or orbitals brings, so the crystal may be unstable against one.", "The hull is built from a list of measured and predicted phases of these elements, in the same method. Most of those were relaxed by a learned potential and then loosely by DFT, which in a few left the potential's cell as it was.", "In our tests the cohesive energies of 22 transition metals missed by 0.4 eV per atom on average, and a compound carries its elements' errors in proportion.", "The states at the Fermi level are averaged over about 0.1 eV.", "A label such as Ni1 counts that element's sites, in the structure's order.", "The formation energy is relative to double hcp La, ferromagnetic fcc Ni, fcc Cu and diamond Si.", "Our list of phases has no other structure of this formula, so none was compared."], "structure": {"cell": {"a": 4.114, "c": 9.507}, "sites": [["La", "2g", 0, 0.5, 0.2534], ["Ni", "1a", 0, 0, 0], ["Ni", "1b", 0.5, 0.5, 0], ["Ni", "2g", 0, 0.5, 0.629], ["Cu", "1c", 0.5, 0.5, 0.5], ["Si", "1d", 0, 0, 0.5], ["Si", "2g", 0, 0.5, 0.8789]], "relaxed_in": "r²SCAN", "before_relaxation": {"source": "a calculated one from the Alexandria database", "space_group": "P-4m2", "cell": {"a": 4.139, "c": 9.517}, "sites": [["La", "2g", 0, 0.5, 0.2531], ["Ni", "1a", 0, 0, 0], ["Ni", "1b", 0.5, 0.5, 0], ["Ni", "2g", 0, 0.5, 0.6313], ["Cu", "1c", 0.5, 0.5, 0.5], ["Si", "1d", 0, 0, 0.5], ["Si", "2g", 0, 0.5, 0.8791]]}}, "values": {"formation_energy_eV_per_atom": -0.635, "energy_above_hull_meV_per_atom": 30, "cohesive_energy_eV_per_atom": 5.07, "band_gap_eV": 0.0, "states_at_fermi_level_per_eV_per_atom": 0.66, "unenhanced_sommerfeld_coefficient_mJ_per_K2_per_mol_of_atoms": 1.55, "density_g_per_cm3": 6.82, "volume_Å3_per_atom": 16.09, "magnetic_order": "none", "dimensions_of_bonding": 3, "is_polar": false, "nearest_neighbours_Å": {"Ni–Si": 2.36, "Ni–Cu": 2.39, "La–Ni": 3.12}, "neighbours": {"La": "8 Ni (4 at 3.12 and 4 at 3.17 Å), 2 Cu at 3.12 Å and 6 Si (2 at 3.12 and 4 at 3.17 Å) [1 more Si at 3.56 Å]", "Ni1 and Ni2": "4 Si at 2.36 Å, 4 Ni at 2.91 Å and 4 La at 3.17 Å", "Ni3": "3 Si (1 at 2.38 and 2 at 2.39 Å), 2 Cu at 2.39 Å and 4 La at 3.12 Å", "Cu": "4 Ni at 2.39 Å, 4 Si at 2.91 Å and 4 La at 3.12 Å", "Si1": "4 Ni at 2.39 Å, 4 Cu at 2.91 Å and 4 La at 3.12 Å [distorted cuboctahedron]", "Si2": "5 Ni (4 at 2.36 and 1 at 2.38 Å) and 4 La at 3.17 Å [1 more La at 3.56 Å]"}, "shortest_distances_of_other_pairs_Å": {"Si–Si": 3.71}, "lowest_mixture_of_other_formulas": [{"formula": "LaNi5Si3", "space_group": "Cmcm", "share_of_atoms": 0.493, "formation_energy_eV_per_atom": -0.698, "structure_is_from": "Alexandria"}, {"formula": "La2Ni3Si2", "space_group": "P2_1/c", "share_of_atoms": 0.293, "formation_energy_eV_per_atom": -0.709}, {"formula": "LaCuSi", "space_group": "P6_3/mmc", "share_of_atoms": 0.155, "formation_energy_eV_per_atom": -0.669, "structure_is_from": "the Materials Project"}, {"formula": "LaCu5", "space_group": "P6/mmm", "share_of_atoms": 0.058, "formation_energy_eV_per_atom": -0.137, "structure_is_from": "the Materials Project"}], "energy_above_that_mixture_meV_per_atom": 30}, "notes_on_the_results": {"notes": ["No lower state came from starting with parallel or opposed spins. The first, coarse run had moments, which died in the relaxation."]}, "run_times": {"relaxation_and_ground_state": ["The learned potential PET-OMat, first guess at the structure, which DFT may not use (10 atoms): 7 s on 4 vCPUs (AMD EPYC).", "r²SCAN single point, 12 runs: from 13 s (10 atoms, 196 k-points, light settings) to 60 s (20 atoms, 98 k-points, spin-polarised, light settings) on 4 vCPUs (AMD EPYC), summing to 4.8 min.", "r²SCAN single point (20 atoms, 128 k-points, spin-polarised, light settings): 40 s on 16 vCPUs (AMD EPYC).", "r²SCAN relaxation, 2 runs (10 atoms, 256 k-points, spin-polarised, 5 steps): 17 to 20 s each on 16 vCPUs (AMD EPYC).", "r²SCAN single point with band energies (10 atoms, 256 k-points, bands at 148 k-points): 14 s on 16 vCPUs (AMD EPYC).", "Together these used 44 vCPU-minutes."]}}